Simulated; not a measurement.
{"formula": "CrRh3", "space_group": "Pm-3m", "property": "shifts of the vibrations at Γ with pressure", "method": {"name": "harmonic modes at Γ, from force constants by displacements in r²SCAN, in cells with 2% less and more volume, with the shape and atoms relaxed, in the same magnetic order", "program": "The DFT code, with our own scripts for the modes and their slopes", "known_error": "In our only test on a metal, Sb, the slope was nearly twice the measured one, while in 14 insulators without moments, half of 62 measured slopes, all under 10 cm⁻¹ per GPa, were met within 0.4."}, "notes": ["A Grüneisen parameter is −d ln ν/d ln V, and a slope is that times the frequency over the bulk modulus, both at zero pressure and 0 K.", "In our tests, two codes' Grüneisen parameters differed by up to 0.15 for lines above 170 cm⁻¹, and mostly by up to 0.4 for those from 90 to 150, and none under 90 was compared. For a line near 90 cm⁻¹ that pressure softens fast, they were −5.9 and −4.4.", "The k-points can move a metal's low modes far: in our tests a denser mesh raised one by half in one metal, and made a large imaginary one real in another.", "The remaining notes are on the crystal's structure and ground state.", "r²SCAN can give a metal moments that are too large, or that the real one lacks, and can choose the wrong order."], "caution": "Some of these results are doubtful; see the notes after them.", "structure": {"cell": {"a": 3.784}, "sites": [["Cr", "1a", 0, 0, 0], ["Rh", "3c", 0, 0.5, 0.5]], "relaxed_in": "r²SCAN", "starting_structure": "a calculated one from the Materials Project"}, "values": {"highest_mode_slope_cm-1_per_GPa": 2.4, "highest_mode_gruneisen_parameter": 2.44, "least_gruneisen_parameter_of_modes_from_50_cm-1": 1.8, "modes": [{"frequency_cm-1": 169, "symmetry": "T2u", "allowed_in": "neither Raman nor infrared", "gruneisen_parameter": 1.8, "slope_cm-1_per_GPa": 1.3, "kinetic_energy_and_motion": "Rh 100%"}, {"frequency_cm-1": 193, "symmetry": "T1u", "allowed_in": "infrared", "gruneisen_parameter": 2.09, "slope_cm-1_per_GPa": 1.7, "kinetic_energy_and_motion": "Cr 74%, Rh 26%"}, {"frequency_cm-1": 232, "symmetry": "T1u", "allowed_in": "infrared", "gruneisen_parameter": 2.44, "slope_cm-1_per_GPa": 2.4, "kinetic_energy_and_motion": "Rh 88%"}], "bulk_modulus_GPa": 241}, "ground_state": {"method": "r²SCAN", "program": "dft", "energy_above_hull_meV_per_atom": 0, "magnetic_order": "antiferromagnetic"}, "notes_on_the_results": {"notes": ["If it's really a metal, free electrons largely hide the infrared lines.", "A separate calculation of its harmonic spectrum, by frozen waves, found no imaginary mode at its own wavevectors.", "The remaining notes are on the crystal's structure and ground state.", "An estimate puts this formula's other structure higher. It rests on a stored DFT result in the DFT code's r²SCAN."]}, "run_times": {"this_property": ["r²SCAN relaxation in a fixed cell, 3 runs (8 atoms, 9×9×9 k-mesh, spin-polarised, 1 step): 7 to 9 s each on 16 vCPUs (AMD EPYC), summing to 23 s.", "r²SCAN finite-difference Γ-point phonons with their ground state, 3 runs (8 atoms, 9×9×9 k-mesh, spin-polarised): 95 s to 2.1 min each on 16 vCPUs (AMD EPYC), summing to 5.2 min.", "Together these used 90 vCPU-minutes."]}}